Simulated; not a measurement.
{"material": "amorphous SiO₂/largely crystalline HfO₂ with an oxide layer of 75% Ac and 25% Pm", "family": "dipole layers between amorphous silica and largely crystalline hafnia", "design": {"dopant": "Ac", "codopant": "Pm", "share": 25}, "added_cations_1e14_per_cm2": {"Ac": 5.44, "Pm": 1.81}, "method": "Learned potentials made this structure. NEP89 quenched the two films, and PET-MAD relaxed them, and then, with every mass set to 25 u, melted the middle of the stack at 5000 K, held it at 3200 K for 4.5 ps, cooled it to 1400 K in 9 ps and then to 100 K, and relaxed it. r²SCAN in our DFT code at 500 eV (PAW, Γ point, dipole correction) then relaxed it for up to 12 steps, towards 0.12 eV/Å. Atoms tagged 0 stayed where the potentials put them, and those tagged 2 moved as one body. The undoped stacks' and crystalline oxides' values were calculated beforehand in our DFT code, with the same PAW files. A threshold shift is the vacuum step of a blank, which is the same stack with a layer of HfO₂, less this stack's. The learned potential is poor for open 4f shells, so it melted La in place of Pm, and only the DFT relaxation tells the two apart. There Pm is trivalent, with its 4f electrons held in the core, so their levels are left out of the gap.", "check_against_measurements": "This method missed its check: for six elements, differences between mean shifts were 0.32 V off, where 0.25 was allowed and predicting no change gives 0.44. That supports a large change's direction, and not its size. The other quantities are unchecked. No measured shift was compared for Ac. No measured shift was compared for Pm.", "limits": "There is no silicon channel, gate metal or fixed charge, and the layer was put at the interface by hand. The potentials have no explicit long-range electrostatics. PET-MAD's energies favour large dipoles more than r²SCAN's do, so it probably exaggerates differences between layers. The slab's free faces can set its gap. The melt's height is fixed by an assumed volume for each oxide, which the added thickness mostly repeats.", "note": "This is one small glass. Its step scatters from glass to glass by 0.6 to 1.2 V, depending on the layer, so only the mean of many is a prediction. A state's shares are as our DFT code divides it among the atoms, and another division would give other shares.", "caution": "Some of these results are doubtful; see the notes after them.", "zero_of_the_shifts": "The blank only adds HfO₂ to HfO₂, which should shift nothing, yet its vacuum step lies 0.26 ± 0.05 V from that of the stack with no layer, for an unknown cause. So the zero of these shifts is unsure by about that much, and those from the blank were mostly more negative than the measured ones.", "threshold_shift_of_all_cells_V": {"mean": -0.536, "standard_error": 0.059, "cells": 127, "mean_from_the_stack_with_no_layer": -0.267}, "r2SCAN": {"vacuum_step_hafnia_less_silica_eV": -0.359, "slab_gap_eV": 4.166, "highest_filled_state_shares": {"O": 0.94, "Si": 0.0, "Hf": 0.04, "Ac": 0.01, "Pm": 0.0}, "lowest_empty_state_shares": {"O": 0.64, "Si": 0.07, "Hf": 0.1, "Ac": 0.12, "Pm": 0.07}, "threshold_shift_V": -0.648, "largest_force_left_eV_per_angstrom": 0.422, "dopants": {"Ac": {"effective_coordination_number": 5.26, "oxygen_bond_angstrom": 2.523, "share_of_its_oxygens_on_Si": 0.44, "share_of_its_oxygens_on_Hf": 0.52}, "Pm": {"effective_coordination_number": 5.89, "oxygen_bond_angstrom": 2.411, "share_of_its_oxygens_on_Si": 0.15, "share_of_its_oxygens_on_Hf": 0.77}}, "Si_O_Si_bridges": 43, "oxygens_on_one_Si": 10, "O_O_bonds": 0}, "structure_from_the_learned_potentials": {"cell_angstrom": [10.5, 10.5, 30.0], "elements": "O Si O Si O O O O O O Si O Si O O O O Si O Si O O O Si O O Si O O O O Si Si Si O O Si O Si O O O O O O O Si Si Si O Si O Si Si O Si O O O O Si O Si Si O O O O O O Si O O Hf O O Hf Hf Hf Hf O Hf O O Hf O Hf Hf Hf Hf O Hf O O O Hf O O Hf Hf O O O O O O O O O O O Hf Hf O O O O O Hf O Hf Hf O Hf Hf O O O Hf O O O O O O O Hf O O O O O O O Ac O Ac O Ac O O O Ac O Pm O O O Ac Pm O O Ac O", "tags": "01110011101001001010010001100110000011100011000111010000011110111111101121121222211212222111122112211222212212121121222121121112222112111112121111111111111111111111", "positions_angstrom": [[3.092, 1.121, 7.702], [0.669, 7.831, 11.916], [5.158, 5.992, 10.112], [5.956, 9.082, 10.946], [2.183, 6.984, 5.911], [3.866, 6.94, 7.952], [1.886, 2.457, 9.496], [0.002, 7.206, 10.597], [1.569, 3.438, 11.826], [9.058, 6.115, 8.62], [2.938, 9.722, 10.965], [5.565, 9.463, 7.544], [1.804, 0.98, 8.668], [0.309, 4.681, 9.692], [3.583, 2.873, 5.888], [0.832, 9.074, 6.55], [8.778, 0.61, 12.88], [8.568, 6.41, 7.11], [2.037, 10.284, 9.726], [7.041, 9.083, 8.105], [3.903, 4.361, 8.185], [2.293, 5.019, 14.264], [1.005, 6.893, 8.223], [4.42, 4.039, 6.671], [9.868, 6.897, 6.22], [6.052, 7.728, 11.838], [7.612, 1.024, 11.866], [9.535, 0.22, 5.542], [8.294, 2.97, 8.171], [0.3, 0.411, 14.461], [4.42, 9.273, 10.443], [8.001, 0.454, 6.074], [0.483, 0.132, 6.276], [3.167, 1.306, 6.097], [6.786, 10.088, 5.336], [8.024, 4.979, 6.487], [3.858, 4.856, 13.799], [6.534, 5.11, 12.28], [7.675, 3.958, 12.104], [7.524, 7.674, 7.352], [7.779, 2.079, 5.896], [0.487, 0.898, 7.723], [6.972, 8.936, 9.702], [10.496, 5.318, 15.189], [7.997, 10.326, 7.603], [5.934, 3.531, 6.878], [3.774, 6.914, 6.307], [7.586, 2.666, 9.609], [1.58, 3.917, 10.303], [2.175, 8.44, 11.624], [7.532, 3.424, 6.819], [4.157, 5.966, 12.613], [3.947, 5.738, 9.058], [5.308, 9.598, 5.947], [4.627, 8.132, 5.596], [0.841, 7.464, 6.699], [4.285, 0.281, 5.53], [6.903, 2.44, 12.434], [6.406, 10.409, 11.804], [10.328, 9.072, 12.501], [9.701, 10.002, 13.686], [4.343, 5.45, 5.843], [10.494, 6.221, 9.311], [5.483, 6.21, 11.712], [8.031, 3.935, 10.539], [4.767, 5.075, 15.094], [2.628, 2.986, 18.828], [2.777, 5.098, 10.115], [8.229, 1.35, 10.402], [1.712, 0.873, 5.465], [1.163, 6.214, 14.541], [5.996, 2.471, 9.679], [3.746, 3.189, 22.657], [6.576, 8.614, 19.372], [0.486, 2.055, 16.978], [8.946, 8.435, 24.611], [1.305, 1.51, 18.665], [10.243, 3.184, 24.24], [2.332, 8.436, 23.139], [4.995, 3.184, 24.241], [6.467, 10.184, 22.849], [6.823, 8.904, 15.328], [6.004, 8.984, 17.33], [8.995, 6.684, 22.654], [9.401, 10.15, 20.37], [8.946, 1.437, 24.611], [10.243, 6.684, 24.239], [10.244, 10.183, 24.24], [7.58, 1.434, 23.136], [3.552, 3.361, 20.49], [4.861, 8.171, 20.25], [6.745, 1.499, 19.364], [6.952, 0.401, 15.31], [8.995, 10.183, 22.654], [3.697, 8.437, 24.615], [6.46, 4.683, 19.41], [7.949, 1.395, 21.024], [3.697, 4.941, 24.616], [2.331, 4.938, 23.14], [3.392, 6.677, 20.455], [8.861, 9.136, 14.75], [0.887, 4.935, 24.662], [3.697, 1.438, 24.614], [8.946, 4.936, 24.612], [1.218, 6.686, 22.851], [10.233, 4.952, 20.306], [8.997, 3.185, 22.653], [6.14, 8.434, 24.66], [10.459, 1.674, 20.219], [6.468, 3.184, 22.851], [2.802, 1.406, 21.004], [4.994, 10.184, 24.241], [4.467, 10.475, 17.396], [7.825, 8.576, 20.942], [6.139, 1.434, 24.662], [7.216, 6.68, 19.143], [1.217, 3.185, 22.852], [1.218, 10.186, 22.851], [7.581, 4.934, 23.136], [0.023, 10.288, 18.513], [2.33, 1.436, 23.14], [9.161, 6.652, 20.269], [2.43, 8.494, 20.958], [7.58, 8.435, 23.136], [3.628, 10.06, 20.584], [5.492, 2.865, 20.058], [7.943, 10.26, 18.92], [3.746, 10.186, 22.656], [4.994, 6.684, 24.24], [6.467, 6.684, 22.849], [3.746, 6.687, 22.656], [7.772, 4.879, 20.998], [9.746, 6.689, 18.287], [0.888, 8.435, 24.664], [6.175, 4.716, 17.448], [6.003, 1.505, 17.509], [9.276, 3.297, 20.618], [5.087, 8.537, 14.54], [10.279, 8.341, 20.341], [0.888, 1.434, 24.664], [2.962, 6.73, 18.537], [6.139, 4.933, 24.662], [4.744, 5.217, 20.146], [2.824, 0.03, 18.701], [0.259, 3.077, 14.08], [3.956, 0.909, 15.737], [1.14, 8.134, 17.972], [8.458, 2.9, 15.716], [4.187, 2.407, 11.177], [8.024, 3.158, 18.959], [4.174, 3.352, 13.307], [3.184, 0.354, 12.08], [5.952, 2.59, 15.37], [1.652, 7.466, 15.395], [4.798, 6.701, 16.703], [0.792, 6.683, 13.021], [8.913, 4.044, 13.065], [5.349, 10.495, 19.578], [8.554, 5.32, 16.696], [9.019, 0.886, 16.637], [7.126, 6.998, 15.918], [3.4, 8.916, 16.715], [2.963, 9.583, 14.487], [2.427, 4.955, 21.06]]}, "structure_after_r2SCAN": {"cell_angstrom": [10.5, 10.5, 30.0], "elements": "O Si O Si O O O O O O Si O Si O O O O Si O Si O O O Si O O Si O O O O Si Si Si O O Si O Si O O O O O O O Si Si Si O Si O Si Si O Si O O O O Si O Si Si O O O O O O Si O O Hf O O Hf Hf Hf Hf O Hf O O Hf O Hf Hf Hf Hf O Hf O O O Hf O O Hf Hf O O O O O O O O O O O Hf Hf O O O O O Hf O Hf Hf O Hf Hf O O O Hf O O O O O O O Hf O O O O O O O Ac O Ac O Ac O O O Ac O Pm O O O Ac Pm O O Ac O", "tags": "01110011101001001010010001100110000011100011000111010000011110111111101121121222211212222111122112211222212212121121222121121112222112111112121111111111111111111111", "positions_angstrom": [[3.092, 1.121, 7.702], [0.874, 7.861, 11.862], [5.184, 6.032, 10.06], [6.052, 9.081, 10.946], [2.183, 6.984, 5.911], [3.866, 6.94, 7.952], [1.869, 2.456, 9.48], [0.04, 7.216, 10.632], [1.719, 3.456, 11.818], [9.058, 6.115, 8.62], [3.046, 9.696, 10.872], [5.565, 9.463, 7.544], [1.804, 0.98, 8.668], [0.336, 4.696, 9.709], [3.583, 2.873, 5.888], [0.832, 9.074, 6.55], [9.03, 0.672, 12.649], [8.568, 6.41, 7.11], [2.089, 10.26, 9.674], [7.041, 9.083, 8.105], [3.903, 4.361, 8.185], [2.462, 5.049, 14.302], [1.005, 6.893, 8.223], [4.42, 4.039, 6.671], [9.868, 6.897, 6.22], [6.102, 7.716, 11.809], [7.723, 1.012, 11.793], [9.535, 0.22, 5.542], [8.294, 2.97, 8.171], [0.108, 0.257, 14.681], [4.561, 9.353, 10.366], [8.001, 0.454, 6.074], [0.483, 0.132, 6.276], [3.167, 1.306, 6.097], [6.786, 10.088, 5.336], [8.024, 4.979, 6.487], [4.035, 4.911, 13.853], [6.588, 5.073, 12.138], [7.776, 3.96, 12.1], [7.524, 7.674, 7.352], [7.779, 2.079, 5.896], [0.487, 0.898, 7.723], [7.061, 8.93, 9.694], [10.68, 5.548, 15.199], [7.997, 10.326, 7.603], [5.934, 3.531, 6.878], [3.774, 6.914, 6.307], [7.612, 2.706, 9.617], [1.616, 3.928, 10.302], [2.38, 8.315, 11.394], [7.532, 3.424, 6.819], [4.235, 5.955, 12.582], [3.947, 5.738, 9.058], [5.308, 9.598, 5.947], [4.627, 8.132, 5.596], [0.841, 7.464, 6.699], [4.285, 0.281, 5.53], [7.032, 2.412, 12.407], [6.551, 10.359, 11.853], [10.775, 9.239, 12.458], [9.76, 9.97, 13.521], [4.343, 5.45, 5.843], [10.498, 6.233, 9.336], [5.535, 6.203, 11.656], [8.253, 3.863, 10.573], [4.995, 5.25, 15.08], [2.876, 3.511, 18.756], [2.788, 5.132, 10.097], [8.164, 1.298, 10.272], [1.712, 0.873, 5.465], [1.424, 6.325, 14.543], [6.021, 2.679, 9.706], [4.086, 3.713, 22.58], [6.877, 9.089, 19.29], [0.939, 2.324, 16.749], [9.287, 8.96, 24.534], [1.651, 1.974, 18.532], [10.584, 3.708, 24.162], [2.672, 8.961, 23.062], [5.336, 3.709, 24.164], [6.807, 10.709, 22.772], [7.036, 9.066, 15.165], [6.174, 9.293, 17.304], [9.336, 7.208, 22.577], [9.7, 10.639, 20.274], [9.286, 1.962, 24.534], [10.584, 7.208, 24.162], [10.585, 10.708, 24.163], [7.921, 1.959, 23.059], [3.826, 3.859, 20.417], [5.229, 8.684, 20.289], [7.034, 2.003, 19.218], [7.558, 0.498, 15.397], [9.336, 10.708, 22.577], [4.038, 8.962, 24.538], [6.725, 5.187, 19.424], [8.24, 1.902, 20.918], [4.037, 5.466, 24.538], [2.671, 5.462, 23.063], [3.81, 7.164, 20.421], [8.697, 8.869, 13.993], [1.228, 5.459, 24.585], [4.037, 1.962, 24.537], [9.287, 5.46, 24.535], [1.559, 7.211, 22.774], [10.541, 5.432, 20.249], [9.337, 3.709, 22.576], [6.48, 8.958, 24.582], [10.746, 2.19, 20.044], [6.809, 3.708, 22.774], [3.111, 1.913, 20.944], [5.335, 10.708, 24.164], [4.764, 10.798, 17.269], [8.151, 9.137, 20.861], [6.48, 1.959, 24.585], [7.544, 7.159, 19.145], [1.558, 3.709, 22.775], [1.558, 10.711, 22.774], [7.922, 5.459, 23.059], [0.362, 10.721, 18.455], [2.671, 1.96, 23.063], [9.453, 7.137, 20.201], [2.77, 8.989, 20.845], [7.921, 8.96, 23.059], [3.98, 10.568, 20.508], [5.738, 3.322, 19.908], [8.263, 10.753, 18.77], [4.086, 10.71, 22.579], [5.335, 7.208, 24.163], [6.807, 7.208, 22.772], [4.087, 7.212, 22.578], [8.108, 5.385, 20.961], [10.043, 7.14, 18.24], [1.229, 8.959, 24.586], [6.32, 5.282, 17.521], [6.195, 1.901, 17.409], [9.574, 3.789, 20.53], [5.228, 8.619, 14.583], [10.583, 8.828, 20.291], [1.229, 1.958, 24.586], [3.492, 7.127, 18.488], [6.48, 5.458, 24.584], [5.125, 5.662, 20.397], [3.188, 0.562, 18.64], [0.339, 3.252, 14.262], [4.47, 1.022, 15.468], [1.525, 8.525, 18.056], [8.829, 3.1, 15.825], [4.229, 2.467, 11.262], [8.285, 3.717, 18.889], [4.36, 3.394, 13.398], [3.239, 0.309, 12.016], [6.35, 2.756, 15.214], [2.053, 7.54, 15.368], [5.001, 6.996, 16.573], [1.016, 6.775, 13.022], [8.875, 4.138, 13.196], [5.714, 10.959, 19.549], [8.792, 5.646, 16.756], [9.418, 1.072, 16.64], [7.339, 7.335, 15.998], [3.504, 9.324, 16.714], [3.11, 9.712, 14.436], [2.726, 5.484, 20.982]]}, "notes_on_the_results": {"known_limit": "Where our DFT code holds a lanthanide's 4f shell in the core, it uses pslibrary's PAW files with an added f projector. That projector was set by agreement with VASP, so a repeat in VASP isn't wholly independent. "}, "run_times": ["melt and quench of 2 cells with the learned potential PET-MAD, 64 runs (164 atoms): 2,032 to 6,404 s each on 4 vCPUs (AMD EPYC, Intel Xeon).", "r²SCAN relaxation in our DFT code, 127 runs (164 atoms): 385 to 2,608 s each on 16 vCPUs (AMD EPYC, Intel Xeon).", "HSE06 single point in our DFT code, 4 runs (164 atoms): 927 to 1,540 s each on 16 vCPUs (AMD EPYC)."]}